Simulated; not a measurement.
{"formula": "Cs2MnSiO4", "space_group": "Cmc2_1", "property": "refractive index and optical absorption", "method": {"name": "r²SCAN+U by independent particles, moved to HSE06's gap, without excitons, local fields, phonons or spin–orbit coupling", "program": "dft", "known_error": "We have no test on magnets, and in our tests on 54 other crystals with direct gaps over 1.2 eV, it missed the refractive index measured below the gap by 3% on average."}, "notes": ["In a magnet one shift for all transitions is crude, and those within an ion's own shell, which colour many such crystals, are missing.", "The onsets share the error of HSE06's gap. We have no test on such salts of divalent manganese, and in our tests on ten ionic halides without moments, to which it gave 4 to 6 eV, HSE06 was 1.1 to 2.6 eV narrower than the measured band gap.", "The remaining notes are on the crystal's structure and ground state.", "In our tests on oxides of divalent Mn or Ni, the gap in r²SCAN with a U was mostly too narrow, by up to 1.8 eV.", "r²SCAN+U can choose the wrong magnetic order, or give one to a crystal that really has none."], "values": {"refractive_index_at_long_wavelengths": 1.7, "electronic_permittivity": 2.88, "refractive_index_at_589_nm": 1.72, "refractive_index_at_589_nm_by_polarisation": {"along a": 1.72, "along b": 1.72, "along c": 1.73}, "birefringence_at_long_wavelengths": 0.01, "birefringence_at_589_nm": 0.01, "abbe_number": 45, "onset_of_direct_absorption_at_1_per_μm_eV": 4.64, "onset_above_band_gap_eV": 0.62, "onset_of_direct_absorption_at_10_per_μm_eV": 6.58, "direct_absorption_at_589_nm_per_μm": 0, "efficiency_of_an_ideal_solar_cell_0.5_μm_thick_by_direct_absorption_percent": 0.0}, "structure": {"cell": {"a": 5.955, "b": 12.579, "c": 8.212}, "sites": [["Cs", "4a", 0, 0.0776, 0], ["Cs", "4a", 0, 0.4099, 0.1446], ["Mn", "4a", 0, 0.2057, 0.4197], ["Si", "4a", 0, 0.3064, 0.7076], ["O", "4a", 0, 0.1771, 0.6716], ["O", "4a", 0, 0.3577, 0.522], ["O", "8b", 0.2229, 0.3455, 0.8067]], "relaxed_in": "r²SCAN+U (U = 1.7 eV on Mn)", "starting_structure": "a calculated one from the Open Quantum Materials Database"}, "ground_state": {"method": "r²SCAN+U", "program": "dft", "energy_above_hull_meV_per_atom": 0, "magnetic_order": "antiferromagnetic"}, "notes_on_the_results": {"notes": ["Every transition is moved up by 0.84 eV, which makes the least direct gap 4.05 eV, as in HSE06. The band gap in HSE06 is 4.03 eV, and without phonons nothing is absorbed between the two.", "The transition across r²SCAN+U's least direct gap, at Γ, is weak: its Kane energy 2|p|²/m is 0.27 eV, as a mean over polarisations (0.82 along a, 0.00 along b and 0.00 along c). The first transition at that point whose mean Kane energy is 1 eV or more lies 2.42 eV higher.", "Direct absorption that is under 1 per μm, but can still matter in a thick piece, begins at the least direct gap of 4.05 eV.", "Some polarisation reaches 1 per μm at 4.19 eV, and at 4.89 eV all of them do, a spread of 0.70 eV. By axis, it is first reached at 4.19 eV along a, 4.89 eV along b and 4.70 eV along c.", "Up to 11 eV, the mean ε₂, smoothed by 0.1 eV, has a peak of 2.8 at 8.5 eV."]}, "run_times": {"this_property": ["HSE06 single point (16 atoms, 32 k-points, spin-polarised): 20 s on 16 vCPUs (AMD EPYC).", "r²SCAN+U single point with independent-particle optics (16 atoms, 160 k-points, 80-point k-mesh for the optics, 131 bands, k·p interpolation between the k-points, spin-polarised): 41 s on 16 vCPUs (AMD EPYC).", "r²SCAN+U single point with independent-particle optics (16 atoms, 160 k-points, 1 k-point for the optics, 39 empty bands, spin-polarised): 1.7 min on 16 vCPUs (Intel Xeon).", "Together these used 43 vCPU-minutes."]}}